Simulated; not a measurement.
{"formula": "CoS2", "space_group": "Pa-3", "property": "the elastic constants, and the bulk, shear and Young's moduli", "method": {"name": "small strains, starting from the crystal as relaxed in PBE+D3", "program": "our DFT code", "run_in": "PBE+D3", "as_run": ["Our DFT code strained the relaxed crystal, in PBE+D3."], "in_general": "The cell is strained slightly along each independent direction, its atoms are relaxed, and the elastic constants are read from the stresses, in the ground state's own method and magnetic order. The moduli are Hill's means for a dense polycrystal at 0 K. They say how a perfect crystal gives at first, and nothing of when it yields or breaks. Our DFT code, VASP or ABINIT gives the forces and stresses, and our own scripts fit the constants to them. Outside our DFT code they also relax the atoms, and they correct VASP's stress for its cutoff.", "caveats": ["The ground state's runs didn't search the filling of the open d or f shell, so a state of lower energy, perhaps with a gap, may have been missed."]}, "notes": ["Our DFT code strained the relaxed crystal, in PBE+D3."], "values": {"bulk_modulus_in_GPa": 124, "shear_modulus_in_GPa": 86, "Young's_modulus_in_GPa": 209}, "structure": {"cell": {"a": 5.434}, "sites": [["Co", "4a", 0, 0, 0], ["S", "8c", 0.3854, 0.3854, 0.3854]], "relaxed_in": "PBE+D3", "starting_structure": "a measured one from the Crystallography Open Database"}, "notes_on_the_results": {"notes": ["Elastic constants in GPa (atoms relaxed under strains of about 2%): C₁₁ = 248, C₁₂ = 61.8, C₄₄ = 81.3.", "A polycrystal, by Hill's mean: bulk modulus 124 GPa, shear modulus 85.8 GPa, Young's modulus 209 GPa, Poisson's ratio 0.22."]}, "run_times": {"this_calculation": ["Our DFT code, PBE+D3 relaxation in a fixed cell for the elastic constants, 3 runs (12 atoms, 13×13×13 k-mesh, spin-polarised): from 23 s (1 step) to 5.2 min (4 steps) on 16 vCPUs (AMD EPYC), summing to 11 min."]}}